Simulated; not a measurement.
{"formula": "MgCu2", "space_group": "Fd-3m", "property": "surface energy and work function", "of": {"face": "(1 1 0)", "termination": "half a plane of Cu, with MgCu at 1.23 Å beneath it as cut"}, "method": {"name": "r²SCAN on a slab", "program": "dft", "known_error": "In our r²SCAN tests, work functions were 0.2 eV too low on average and up to 0.7 (37 faces of 16 crystals), and five elements' mean surface energies within 21% of measurement; compounds' are untested."}, "notes": ["The surface stress is rough: in our test on one face of a metal, it went from 0.8 to 1.9 N/m with the mesh and the thickness.", "The cut leaves half of one plane on each side, and a face that ends in a whole plane can have very different values.", "The cut breaks 40.9 Mg–Cu (2.88 Å), 17.5 Cu–Cu (2.46 Å) and 5.8 Mg–Mg (3.01 Å) bonds per nm², for the two new faces together.", "The slab is bare and stoichiometric. A learned potential (PET-OMat) chose its cut and starting positions, from which r²SCAN relaxed it. A reconstruction may have been missed, and no other thickness was tried."], "values": {"surface_energy_J_per_m2": 1.43, "work_function_eV": 4.0, "tensile_surface_stress_averaged_over_directions_N_per_m": 0.8, "outer_atoms_move_out_from_slab_middle_A": {"Cu": -0.19}}, "structure": {"origin_choice": 2, "cell": {"a": 6.958}, "sites": [["Mg", "8a", 0.125, 0.125, 0.125], ["Cu", "16d", 0.5, 0.5, 0.5]], "relaxed_in": "r²SCAN", "starting_structure": "a measured one from the Crystallography Open Database", "slab": {"atoms": 30, "thickness_A": 12.3, "surface_cell": {"a": 4.92, "b": 6.96, "gamma": 90.0}}}, "ground_state": {"method": "r²SCAN", "program": "dft", "energy_above_hull_meV_per_atom": 0, "magnetic_order": "none"}, "notes_on_the_results": {"notes": ["Another cut of this face gives 1.43 J/m², as the mean of its two sides."]}, "run_times": {"this_property": ["The learned potential PET-OMat, first guess at the structure, which DFT may not use (6 atoms): 11 s on 4 vCPUs (AMD EPYC).", "The learned potential PET-OMat, screening and relaxations of candidate slabs, 3 runs (at most 112 atoms): from 37 s (1 face) to 1.7 min (7 faces) on 16 vCPUs (Intel Xeon), summing to 3.1 min.", "r²SCAN relaxation in a fixed cell, 8 runs (cell with vacuum, 4 steps): from 23 s (24 atoms, 64 k-points) to 1.9 min (48 atoms, 40 k-points) on 16 vCPUs, summing to 8.8 min.", "r²SCAN single point, 11 runs: from 24 s (12 atoms, 1,216 k-points) to 2.7 min (48 atoms, 77 k-points, cell with vacuum) on 16 vCPUs, summing to 11 min.", "r²SCAN single point, 3 runs (6 atoms): from 41 s (2,057 k-points) to 76 s (2,376 k-points) on 4 vCPUs (AMD EPYC), summing to 2.7 min.", "Together these used 6.3 vCPU-hours.", "These runs were for 8 cuts of its faces together."]}}